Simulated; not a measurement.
{"formula": "Ca5In2N4", "space_group": "Cmce", "property": "band gap", "method": {"name": "HSE06, without phonons or spin–orbit coupling", "program": "dft", "known_error": "In our tests HSE06 left no gap in two magnets that are measured to have one of about 1 eV or more."}, "notes": ["The calculation keeps the crystal's symmetry, so it could miss a gap that needs orbitals or charges to order, or atoms to pair."], "caution": "The crystal's structure or ground state is in some doubt; see the notes after the results.", "values": {"band_gap_eV": 0.0}, "structure": {"cell": {"a": 4.876, "b": 11.561, "c": 14.76}, "sites": [["Ca", "4a", 0, 0, 0], ["Ca", "8f", 0, 0.1263, 0.326], ["Ca", "8f", 0, 0.2309, 0.5753], ["In", "8f", 0, 0.0919, 0.8043], ["N", "8f", 0, 0.0913, 0.1543], ["N", "8f", 0, 0.1944, 0.926]], "relaxed_in": "r²SCAN", "starting_structure": "a guess, made by putting other elements into another crystal's structure, and relaxing or resizing it with learned potentials"}, "ground_state": {"method": "r²SCAN", "program": "dft", "energy_above_hull_meV_per_atom": 8, "band_gap_eV": 0.0, "magnetic_order": "ferromagnetic", "kind_of_order_is_decided_in_this_method": false}, "notes_on_the_results": {"notes": ["Neither spin has a gap at the Fermi level in HSE06.", "The remaining notes are on the crystal's structure and ground state.", "The magnetic order is undecided, since no order with opposed spins was tried. DFT often gives a metal weak moments that the real one lacks, so this one's may not be real."]}, "run_times": {"this_property": ["HSE06 single point with band energies (22 atoms, 54 k-points, bands at 12 k-points, spin-polarised): 10 min on 32 vCPUs (AMD EPYC)."]}}